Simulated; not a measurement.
{"formula": "AgCuCdCl4", "space_group": "Imma", "property": "refractive index and optical absorption", "method": {"name": "r²SCAN by independent particles, moved to HSE06's gap, without excitons, local fields, phonons or spin–orbit coupling", "program": "dft", "known_error": "In our tests on 54 crystals with direct gaps over 1.2 eV, it missed the refractive index measured below the gap by 3% on average, while Abbe numbers were about a quarter too high, and absorption near the edge was often only half the measured."}, "notes": ["The onsets share the error of HSE06's gap. In our tests on 80 compounds of Cu or Ag, HSE06 missed the measured gap by 0.35 eV on average, and was usually too narrow.", "The remaining notes are on the crystal's structure and ground state.", "r²SCAN binds monovalent Cu in halides too weakly against divalent Cu and the metal, by 0.3 to 0.5 eV for each Cu atom in our tests against measurement. So it makes the real CuCl, CuBr and CuI unstable, and halides with less Cu too stable.", "r²SCAN puts Cu's and Ag's filled d levels too high, so such a compound's gap is typically 1 to 2 eV too narrow, and can close."], "caution": "Some of these results are doubtful; see the notes after them.", "structure": {"cell": {"a": 7.303, "b": 7.856, "c": 11.127}, "sites": [["Ag", "4e", 0, 0.25, 0.6657], ["Cu", "4c", 0.25, 0.25, 0.25], ["Cd", "4a", 0, 0, 0], ["Cl", "8h", 0, 0.0392, 0.2356], ["Cl", "8i", 0.2432, 0.25, 0.0019]], "relaxed_in": "r²SCAN", "starting_structure": "a calculated one from the Alexandria database"}, "values": {"refractive_index_at_long_wavelengths": 1.93, "electronic_permittivity": 3.71, "refractive_index_at_589_nm": 1.98, "refractive_index_at_589_nm_by_polarisation": {"along a": 1.96, "along b": 2.02, "along c": 1.97}, "birefringence_at_long_wavelengths": 0.052, "birefringence_at_589_nm": 0.063, "abbe_number": null, "onset_of_direct_absorption_at_1_per_μm_eV": 3.02, "onset_above_band_gap_eV": 0.91, "onset_of_direct_absorption_at_10_per_μm_eV": 4.4, "direct_absorption_at_589_nm_per_μm": 0, "efficiency_of_an_ideal_solar_cell_0.5_μm_thick_by_direct_absorption_percent": 6.8}, "ground_state": {"method": "r²SCAN", "program": "dft", "energy_above_hull_meV_per_atom": 58, "magnetic_order": "none"}, "notes_on_the_results": {"notes": ["Every transition is moved up by 1.39 eV, which makes the least direct gap 2.11 eV, as in HSE06. That is also its band gap.", "The transition across r²SCAN's least direct gap, at Γ, is forbidden or nearly so: its Kane energy 2|p|²/m is under 0.01 eV. The first transition at that point whose mean Kane energy is 1 eV or more lies 2.45 eV higher.", "Direct absorption that is under 1 per μm, but can still matter in a thick piece, begins at the least direct gap of 2.11 eV.", "Some polarisation reaches 1 per μm at 2.93 eV, and at 3.08 eV all of them do, a spread of 0.14 eV. By axis, it is first reached at 3.04 eV along a, 2.93 eV along b and 3.08 eV along c.", "Up to 9 eV, the mean ε₂, smoothed by 0.1 eV, has a peak of 1.7 at 4.9 eV.", "The mean index rises by 0.0474 from 656 to 486 nm, for an Abbe number of 20.8, which doesn't count, since the crystal absorbs at or near those wavelengths.", "Sunlight (AM1.5G) offers 12.3 mA/cm² above the band gap of 2.11 eV, of which a film 500 nm thick on a mirror, with no reflection at its front, absorbs 4.1. With only the radiative loss of a perfect absorber with that gap, a film's efficiency would be 6.8%. That is as uncertain as the absorption near the edge.", "The shift exceeds the gap that it corrects, so the strength of the absorption near the edge is uncertain."]}, "run_times": {"this_property": ["HSE06 single point with band energies (14 atoms, 48 k-points, bands at 3 k-points): 18 s on 16 vCPUs (AMD EPYC).", "r²SCAN single point with independent-particle optics (14 atoms, 5×5×5 k-mesh, 146 bands, k·p interpolation between the k-points): 98 s on 4 vCPUs (Intel Xeon).", "r²SCAN single point with independent-particle optics (14 atoms, 5×5×5 k-mesh, 1 k-point for the optics, 21 empty bands): 46 s on 4 vCPUs (Intel Xeon).", "Together these used 14 vCPU-minutes."]}}